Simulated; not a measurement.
{"formula": "Mg3CdTe4", "space_group": "P-43m", "property": "a dopant's or impurity's charge states, levels and formation energy", "of": {"defect": "Pt on Cd's site"}, "series": ["Guests on Cd's site in Mg3CdTe4 (P-43m)", "Pt on Cd's site in different crystals"], "results": {"r²SCAN+rVV10": {"method": {"name": "r²SCAN+rVV10 supercell at one k-point, searched from several starting structures in PBEsol, corrected for its size, and set against HSE06's band edges, with the energies of the states that are stable or nearly so from a larger supercell of 96 atoms", "program": "VASP 6.6.1 for the supercells and the alignment of the band edges, and our DFT code for the host's permittivities, gap in HSE06 and competing phases, with our own scripts for the search, the relaxations and the size correction", "known_error": "As it's run here, against 33 measured levels of 4d and 5d metals on a site (21 in Si or Ge), this method was 0.18 eV off on average, or 14% of the gap (35% at worst), and mostly too high, where guessing mid-gap is 26% off. Any that it didn't find in the gap (5) count as at its edge. That passed our mark. The tests of the method as it's run here weren't blind: the calculation, and our rules for which values count, were refined after results on those cases had been seen, though nothing was fitted to them. Formation energies were checked only for 8 interstitial 3d metals in Si, and were 0.43 eV (16%) from measured ones on average, and mostly too low.", "formation_energies": "They are VASP's, all raised by 0.06 eV, which is our DFT code's difference from it on single points at a charge of 0, each with its own elements. That is because VASP's PAW files here are lighter."}, "values": {"host_band_gap_in_HSE06_eV": 2.75, "stable_charges": [1, 0, -1, -2], "transition_levels": [{"charges": "+1/0", "above_valence_band_eV": 0.71, "below_conduction_band_eV": 2.04}, {"charges": "0/-1", "above_valence_band_eV": 1.67, "below_conduction_band_eV": 1.08}, {"charges": "-1/-2", "above_valence_band_eV": 2.35, "below_conduction_band_eV": 0.4}], "formation_energy_with_fermi_level_at_valence_band_top_eV": {"+3": 2.48, "+2": 1.95, "+1": 1.86, "0": 2.57, "-1": 4.25, "-2": 6.6}, "formation_energy_with_fermi_level_in_mid_gap_eV": 2.57, "growth_for_these_energies": {"chemical_potentials_from_elements_at_0_K_eV": {"Pt": 0.0, "Cd": 0.0}}, "unpaired_electrons": {"+1": null, "0": null, "-1": 1, "-2": 0}, "capture_of_a_carrier": {"charge_before": -1, "captures": "hole", "zero_phonon_line_eV": 1.67, "relaxation_energy_eV": 0.28, "mean_phonon_energy_meV": 21, "huang_rhys_factor": 13.6, "classical_barrier_to_nonradiative_capture_eV": 1.71, "emission_peak_if_radiative_eV": 1.39, "emission_width_at_300_K_eV": 0.29}}, "bader_charges": {"method": "Bader's partition of r²SCAN+rVV10's density in our DFT code, on VASP's structures and spins, in units of e. They are usually much smaller than formal charges.", "by_the_cell's_charge": {"+1": {"guest": -0.22, "atom_that_it_replaces": 0.62, "nearest_neighbours": [{"element": "Te", "count": 4, "mean_charge": -0.98, "in_the_perfect_crystal": -1.36}]}, "0": {"guest": -0.27, "atom_that_it_replaces": 0.62, "nearest_neighbours": [{"element": "Te", "count": 4, "mean_charge": -1.13, "in_the_perfect_crystal": -1.36}]}, "−1": {"guest": -0.4, "atom_that_it_replaces": 0.62, "nearest_neighbours": [{"element": "Te", "count": 4, "mean_charge": -1.26, "in_the_perfect_crystal": -1.36}]}, "−2": {"guest": -0.86, "atom_that_it_replaces": 0.62, "nearest_neighbours": [{"element": "Mg", "count": 2, "mean_charge": 1.61, "in_the_perfect_crystal": 1.6}, {"element": "Te", "count": 3, "mean_charge": -1.28, "in_the_perfect_crystal": -1.36}]}}}, "second_code": {"method": "Our DFT code repeated the stable states in r²SCAN+rVV10 as single points on VASP's structures and spins, with its own PAW files and its own energies of the elements. It then searched each for a lower electronic state, with the spin free and the atoms held. The structures, the band edges, any change in a larger supercell and any hydrogen-like estimate are taken from the first calculation, so those aren't checked.", "levels_above_valence_band": {"(+1/0)": {"VASP_eV": 0.71, "dft_eV": 0.72, "difference_as_percent_of_the_gap": 0.2}, "(0/−1)": {"VASP_eV": 1.67, "dft_eV": 1.69, "difference_as_percent_of_the_gap": 0.4}, "(−1/−2)": {"VASP_eV": 2.35, "dft_eV": 2.36, "difference_as_percent_of_the_gap": 0.2}}, "formation_energy_from_the_elements_in_mid_gap": {"VASP_eV": 2.52, "dft_eV": 2.57, "difference_as_percent": 2.2}, "search_by_charge": {"+1": "It found no state more than 0.05 eV lower.", "0": "It found no state more than 0.05 eV lower.", "−1": "It found no state more than 0.05 eV lower.", "−2": "It found no state more than 0.05 eV lower."}}, "g0w0": {"method": "Our DFT code ran G₀W₀ from r²SCAN, without spin–orbit coupling, on the host's own cell, with a k-mesh of 3×3×3, and on the defect's closed shells, with the supercell's 48 sites and one k-point. A closed shell's quasiparticle gives the level with the atoms held, and our own code corrects that for the cell's size, taking its charge as a point. VASP's energy of the relaxation that follows is added where an electron leaves, and subtracted where one arrives. A level that takes several electrons at once is the mean of its steps. These levels weren't converged in the cell's size or checked against measurements, and a d or f level can depend strongly on the functional from which G₀W₀ starts.", "host's_gap_eV": 3.29, "levels": {"(−1/−2)": {"r²SCAN+rVV10's_level_as_percent_of_HSE06's_gap": 85, "G₀W₀'s_level_above_its_valence_band_eV": 2.69, "as_percent_of_its_gap": 82, "steps": [{"from_charge": -2, "to_charge": -1, "G₀W₀'s_level_with_the_atoms_held_eV": 2.12, "r²SCAN+rVV10's_relaxation_energy_eV": 0.66, "change_in_a_larger_supercell_eV": -0.08}]}}}}, "HSE06": {"method": {"name": "HSE06 supercell at one k-point, with the atoms relaxed from where r²SCAN+rVV10 left them after a search in PBEsol, and corrected for its size, with r²SCAN+rVV10's changes of energy in a larger supercell of 96 atoms", "program": "Our DFT code, after the semilocal runs in VASP 6.6.1, with our own scripts for the search, the relaxations and the size correction", "known_error": "As it's run here, against 33 measured levels of 4d and 5d metals on a site (21 in Si or Ge), this method was 0.12 eV off on average, or 10% of the gap (32% at worst), and mostly too high, where guessing mid-gap is 26% off. Any that it didn't find in the gap (6) count as at its edge. That passed our mark. The tests of the method as it's run here weren't blind: the calculation, and our rules for which values count, were refined after results on those cases had been seen, though nothing was fitted to them."}, "values": {"host_band_gap_eV": 2.75, "stable_charges": [1, 0, -1, -2], "transition_levels": [{"charges": "+1/0", "above_valence_band_eV": 0.57, "below_conduction_band_eV": 2.18}, {"charges": "0/-1", "above_valence_band_eV": 1.55, "below_conduction_band_eV": 1.21}, {"charges": "-1/-2", "above_valence_band_eV": 2.39, "below_conduction_band_eV": 0.36}], "capture_of_a_carrier": {"charge_before": -1, "captures": "hole", "zero_phonon_line_eV": 1.55, "relaxation_energy_eV": 0.29, "mean_phonon_energy_meV": 22, "huang_rhys_factor": 12.8, "classical_barrier_to_nonradiative_capture_eV": 1.37, "emission_peak_if_radiative_eV": 1.26, "emission_width_at_300_K_eV": 0.3}}}, "DD-RSH-CAM": {"method": {"name": "DD-RSH-CAM supercell at one k-point, with the atoms relaxed from where r²SCAN+rVV10 left them after a search in PBEsol, and corrected for its size, with r²SCAN+rVV10's changes of energy in a larger supercell of 96 atoms", "program": "Our DFT code, after the semilocal runs in VASP 6.6.1, with our own scripts for the search, the relaxations and the size correction", "known_error": "As it's run here, against 31 measured levels of 4d and 5d metals on a site (21 in Si or Ge), this method was 0.17 eV off on average, or 13% of the gap (32% at worst), and mostly too high, where guessing mid-gap is 25% off. Any that it didn't find in the gap (6) count as at its edge. That passed our mark. It gave no value for 2 more. The tests of the method as it's run here weren't blind: the calculation, and our rules for which values count, were refined after results on those cases had been seen, though nothing was fitted to them."}, "values": {"host_band_gap_eV": 3.35, "stable_charges": [1, 0, -1, -2], "transition_levels": [{"charges": "+1/0", "above_valence_band_eV": 0.75, "below_conduction_band_eV": 2.61}, {"charges": "0/-1", "above_valence_band_eV": 1.81, "below_conduction_band_eV": 1.54}, {"charges": "-1/-2", "above_valence_band_eV": 2.85, "below_conduction_band_eV": 0.51}], "capture_of_a_carrier": {"charge_before": -1, "captures": "hole", "zero_phonon_line_eV": 1.81, "relaxation_energy_eV": 0.31, "mean_phonon_energy_meV": 23, "huang_rhys_factor": 13.5, "classical_barrier_to_nonradiative_capture_eV": 1.85, "emission_peak_if_radiative_eV": 1.51, "emission_width_at_300_K_eV": 0.31}}}}, "agreement": "The functionals r²SCAN+rVV10, HSE06 and DD-RSH-CAM agree that this defect can turn positive (a donor level) or negative (an acceptor level), and that it is stable at a charge of +1, 0, −1 and −2. A level counts here however deep it is, and needn't dope the crystal. Of the levels that can be compared, (0/−1) differs most: r²SCAN+rVV10, HSE06 and DD-RSH-CAM put it 61%, 56% and 54% of the way up their gaps, and differ by 7% of the gap. These results aren't independent: the hybrids start from r²SCAN+rVV10's structures and spins, or from each other's, and try no other charge, and r²SCAN+rVV10 takes HSE06's band edges.", "formation_energy_from_the_elements_in_mid_gap": {"about": "The guest comes from its element at 0 K, and any atom that it replaces returns to its own, so no compound limits their chemical potentials. The Fermi level is in the middle of HSE06's gap, and each method has its own lowest charge there. The elements have r²SCAN's structures and magnetic orders in each method, but for weak moments and moves worth under 0.05 eV, and any change that r²SCAN found in a larger supercell is added in each. Unless it's noted otherwise, the r²SCAN and rev-vdW-DF2 values are VASP's, shifted by our DFT code's difference from it on single points in r²SCAN. The HSE06 value comes from the same code and supercells as its levels, with no dispersion forces. The rev-vdW-DF2 value comes from single points in VASP on r²SCAN's structures and spins, at each charge within 0.5 eV of the lowest in r²SCAN. HSE06's and rev-vdW-DF2's formation energies haven't been checked against measurements. HSE06's value rests on elemental Pt, and a hybrid is poorly suited to a metal with partly filled d bands.", "r²SCAN+rVV10": {"program": "VASP, shifted towards our DFT code", "charge": 0, "energy_eV": 2.57}, "HSE06": {"program": "our DFT code", "charge": 0, "energy_eV": 2.22, "by_charge_with_fermi_level_at_valence_band_top_eV": {"+1": 1.65, "0": 2.22, "−1": 3.77, "−2": 6.16}}, "rev-vdW-DF2": {"program": "VASP, shifted towards our DFT code", "charge": 0, "energy_eV": 2.44}, "agreement": {"on_the_sign": "they agree", "spread_eV": 0.35, "spread_as_percent_of_the_mean_size": 15}}, "explaining_quantities": {"about": "These are for the first supercell, and the charges that came out stable, except those whose energy is only an estimate. Each functional relaxes from the last one's structure, and stops once it's predicted to gain under 8 meV more (16 in r²SCAN, after its first step), so distances may be a few hundredths of an Å off its own minimum, or still the last one's. One k-point can split bonds that should be equal, by as much as 6% for a soft centre in a narrow gap, and so a splitting of that size doesn't show a real distortion. A guest's move off its site may be false too. Orbitals are Kohn–Sham ones at the supercell's one k-point, which misses the band edges, and count from that functional's own valence-band top with no correction for the cell's charge, so they aren't transition levels. The nearest atoms needn't all be bonded.", "host_band_edges_on_r²SCAN+rVV10's_structure_with_the_mean_potentials_aligned": {"r²SCAN+rVV10": {"valence_band_top_eV": 0.0, "conduction_band_bottom_eV": 2.4}, "HSE06": {"valence_band_top_eV": -0.29, "conduction_band_bottom_eV": 2.46}}, "host_static_permittivity_in_r²SCAN_principal_values": [7.9, 7.9, 7.9], "r²SCAN+rVV10": {"moments_and_shares": "within VASP's atomic spheres", "nearest_atoms_of_the_replaced_atom_Å": {"Te": [2.83, 2.83, 2.83, 2.83]}, "by_charge": {"+1": {"is_settled": false, "no_atom_moved_in_this_functional": true, "nearest_atoms_Å": {"Te": [2.64, 2.64, 2.64, 2.64]}, "guest_off_its_site_Å": 0.02, "largest_move_of_a_host_atom_Å": 0.2, "the_cell's_moment_μB": 3, "moment_on_the_guest_μB": 1.02, "highest_filled_orbital": {"eV": -0.02, "percent_on_the_guest": 36}, "lowest_empty_orbital": {"eV": 0.58, "percent_on_the_guest": 53}}, "0": {"is_settled": false, "no_atom_moved_in_this_functional": true, "nearest_atoms_Å": {"Te": [2.64, 2.64, 2.68, 2.68]}, "guest_off_its_site_Å": 0.26, "largest_move_of_a_host_atom_Å": 0.31, "the_cell's_moment_μB": 2, "moment_on_the_guest_μB": 0.82, "highest_filled_orbital": {"eV": 0.48, "percent_on_the_guest": 45}, "lowest_empty_orbital": {"eV": 1.15, "percent_on_the_guest": 62}}, "-1": {"no_atom_moved_in_this_functional": true, "nearest_atoms_Å": {"Te": [2.66, 2.66, 2.67, 2.67]}, "guest_off_its_site_Å": 0.05, "largest_move_of_a_host_atom_Å": 0.25, "the_cell's_moment_μB": 1, "moment_on_the_guest_μB": 0.48, "highest_filled_orbital": {"eV": 1.23, "percent_on_the_guest": 67}, "lowest_empty_orbital": {"eV": 1.75, "percent_on_the_guest": 67}}, "-2": {"no_atom_moved_in_this_functional": true, "nearest_atoms_Å": {"Te": [2.65, 2.66, 2.68], "Mg": [2.79, 3.12, 3.3]}, "guest_off_its_site_Å": 1.4, "largest_move_of_a_host_atom_Å": 0.69, "the_cell's_moment_μB": 0, "highest_filled_orbital": {"eV": 1.31, "percent_on_the_guest": 65}, "lowest_empty_orbital": {"eV": 3.03, "percent_on_the_guest": 43}}}}, "HSE06": {"moments_and_shares": "Hirshfeld's and Voronoi's, in our DFT code", "nearest_atoms_of_the_replaced_atom_Å": {"Te": [2.83, 2.83, 2.83, 2.83]}, "by_charge": {"+1": {"nearest_atoms_Å": {"Te": [2.65, 2.65, 2.65, 2.66]}, "guest_off_its_site_Å": 0.02, "largest_move_of_a_host_atom_Å": 0.19, "the_cell's_moment_μB": 3, "moment_on_the_guest_μB": 1.15, "highest_filled_orbital": {"eV": -0.11, "percent_on_the_guest": 20}, "lowest_empty_orbital": {"eV": 1.02, "percent_on_the_guest": 37}}, "0": {"nearest_atoms_Å": {"Te": [2.65, 2.66, 2.7, 2.7]}, "guest_off_its_site_Å": 0.26, "largest_move_of_a_host_atom_Å": 0.29, "the_cell's_moment_μB": 2, "moment_on_the_guest_μB": 0.95, "highest_filled_orbital": {"eV": 0.39, "percent_on_the_guest": 26}, "lowest_empty_orbital": {"eV": 1.64, "percent_on_the_guest": 45}}, "-1": {"nearest_atoms_Å": {"Te": [2.68, 2.68, 2.69, 2.7]}, "guest_off_its_site_Å": 0.04, "largest_move_of_a_host_atom_Å": 0.22, "the_cell's_moment_μB": 1, "moment_on_the_guest_μB": 0.57, "highest_filled_orbital": {"eV": 1.06, "percent_on_the_guest": 43}, "lowest_empty_orbital": {"eV": 2.38, "percent_on_the_guest": 51}}, "-2": {"nearest_atoms_Å": {"Te": [2.65, 2.66, 2.69], "Mg": [2.8, 3.14]}, "guest_off_its_site_Å": 1.39, "largest_move_of_a_host_atom_Å": 0.68, "the_cell's_moment_μB": 0, "highest_filled_orbital": {"eV": 1.21, "percent_on_the_guest": 42}, "lowest_empty_orbital": {"eV": 3.51, "percent_on_the_guest": 21}}}}, "DD-RSH-CAM": {"moments_and_shares": "Hirshfeld's and Voronoi's, in our DFT code", "nearest_atoms_of_the_replaced_atom_Å": {"Te": [2.84, 2.84, 2.84, 2.84]}, "by_charge": {"+1": {"no_atom_moved_in_this_functional": true, "nearest_atoms_Å": {"Te": [2.65, 2.65, 2.65, 2.65]}, "guest_off_its_site_Å": 0.02, "largest_move_of_a_host_atom_Å": 0.2, "the_cell's_moment_μB": 3, "moment_on_the_guest_μB": 1.2, "highest_filled_orbital": {"eV": -0.24, "percent_on_the_guest": 11}, "lowest_empty_orbital": {"eV": 1.56, "percent_on_the_guest": 38}}, "0": {"nearest_atoms_Å": {"Te": [2.67, 2.67, 2.71, 2.71]}, "guest_off_its_site_Å": 0.26, "largest_move_of_a_host_atom_Å": 0.29, "the_cell's_moment_μB": 2, "moment_on_the_guest_μB": 1.04, "highest_filled_orbital": {"eV": 0.24, "percent_on_the_guest": 20}, "lowest_empty_orbital": {"eV": 2.34, "percent_on_the_guest": 48}}, "-1": {"nearest_atoms_Å": {"Te": [2.7, 2.7, 2.71, 2.72]}, "guest_off_its_site_Å": 0.03, "largest_move_of_a_host_atom_Å": 0.21, "the_cell's_moment_μB": 1, "moment_on_the_guest_μB": 0.66, "highest_filled_orbital": {"eV": 0.92, "percent_on_the_guest": 37}, "lowest_empty_orbital": {"eV": 3.25, "percent_on_the_guest": 55}}, "-2": {"nearest_atoms_Å": {"Te": [2.64, 2.66, 2.69], "Mg": [2.79, 3.15]}, "guest_off_its_site_Å": 1.41, "largest_move_of_a_host_atom_Å": 0.66, "the_cell's_moment_μB": 0, "highest_filled_orbital": {"eV": 1.18, "percent_on_the_guest": 38}, "lowest_empty_orbital": {"eV": 4.11, "percent_on_the_guest": 19}}}}}, "structure": {"host": {"relaxed_in": "r²SCAN+rVV10", "relaxed_by": "our DFT code", "cell": {"a": 6.458}, "sites": [["Mg", "3c", 0, 0.5, 0.5], ["Cd", "1a", 0, 0, 0], ["Te", "4e", 0.2529, 0.2529, 0.2529]], "starting_structure": "an ordered model of a disordered alloy, made by putting other elements into a structure from the Materials Project or the Crystallography Open Database and relaxing it with the learned potential PET-OMat"}, "defect_in_r²SCAN+rVV10": {"supercell_vectors_Å": [[6.458, -6.458, 6.458], [6.458, -6.458, -6.458], [6.458, 12.917, 0.0]], "the_16_nearest_atoms_from_the_guest_by_charge_Å": {"+1, not settled": [["Te", 1.54, 1.52, 1.51], ["Te", -1.53, -1.53, 1.51], ["Te", 1.53, -1.53, -1.53], ["Te", -1.53, 1.52, -1.53], ["Mg", -0.03, 3.21, 3.2], ["Mg", 0.05, 3.2, -3.21], ["Mg", 0.03, -3.22, 3.2], ["Mg", -3.22, 0.05, 3.2], ["Mg", -0.04, -3.21, -3.21], ["Mg", 3.23, -0.05, 3.2], ["Mg", 3.22, 0.03, -3.21], ["Mg", -3.22, -0.04, -3.21], ["Mg", -3.22, 3.22, 0.02], ["Mg", 3.24, 3.21, -0.05], ["Mg", 3.22, -3.23, 0.02], ["Mg", -3.23, -3.22, -0.05]], "0, not settled": [["Te", 1.67, -1.65, -1.2], ["Te", -1.68, 1.66, -1.18], ["Te", 1.47, 1.46, 1.7], ["Te", -1.49, -1.44, 1.7], ["Mg", 0.0, -3.17, -2.86], ["Mg", -0.01, 3.18, -2.86], ["Mg", 3.21, 0.0, -2.87], ["Mg", -3.21, 0.02, -2.87], ["Mg", -3.2, -3.17, 0.27], ["Mg", 3.19, 3.19, 0.27], ["Mg", -0.01, -3.15, 3.4], ["Mg", -0.01, 3.18, 3.4], ["Mg", 3.17, -0.01, 3.4], ["Mg", -3.19, 0.03, 3.41], ["Mg", 3.31, -3.3, 0.33], ["Mg", -3.32, 3.31, 0.33]], "-1": [["Te", 1.63, -1.58, -1.39], ["Te", -1.58, 1.64, -1.38], ["Te", -1.59, -1.57, 1.47], ["Te", 1.58, 1.62, 1.43], ["Mg", -3.14, 0.07, -3.05], ["Mg", 0.06, -3.13, -3.07], ["Mg", 3.18, 0.0, -3.07], ["Mg", 3.15, 0.06, 3.11], ["Mg", -0.02, 3.2, -3.07], ["Mg", -0.04, -3.14, 3.14], ["Mg", -3.16, 0.0, 3.14], ["Mg", 0.03, 3.19, 3.12], ["Mg", -3.24, -3.24, 0.05], ["Mg", 3.25, 3.29, 0.04], ["Mg", 3.29, -3.25, 0.03], ["Mg", -3.28, 3.3, 0.02]], "-2": [["Te", 2.47, 0.61, 0.74], ["Te", -0.78, 0.66, -2.45], ["Te", -0.78, -2.44, 0.77], ["Mg", 0.41, 1.91, 1.99], ["Mg", -2.24, 2.08, -0.64], ["Mg", -2.3, -0.74, 2.24], ["Te", 2.18, -2.34, -2.28], ["Te", -0.96, 4.05, 0.85], ["Te", -0.94, 0.76, 4.14], ["Te", -4.19, 0.76, 0.86], ["Mg", 3.95, 2.34, -0.79], ["Mg", 0.71, 2.35, -4.04], ["Mg", 3.91, -0.96, 2.48], ["Mg", -2.44, -4.02, -0.76], ["Mg", 0.74, -4.04, 2.45], ["Mg", -2.49, -0.84, -4.01]]}}}, "notes": {"on all the methods": ["Charges from +4 to −2 were calculated, in a supercell of 48 atoms whose images lie 11.2 Å apart. There, at one mean-value k-point, away from Γ, VASP relaxed 69 defect structures with PBEsol, and then, with r²SCAN+rVV10, the best at each charge that the defect held. A relaxation stops, often at its first step in the second functional, once it is predicted to gain under 4 meV more in the first or 8 meV in the second (16 after its first step), and that gain is counted. One that runs out of steps may have up to 50 meV left. The size correction (after Kumagai and Oba) uses a static permittivity of 7.9. Of the structures in PBEsol, 36 began from random distortions, at charges of +2, +1, 0, −1 and −2. Where PBEsol left other forms near the best there, the lowest few were relaxed in r²SCAN+rVV10 too. Last, five in PBEsol began from the best structure of a nearby charge. That stage, with its finds carried to nearby charges, lowered the first supercell's own state by 0.13 eV at −2.", "Only the nearest neighbours are listed, so longer bonds may be left out.", "Every value leaves out spin–orbit coupling, which in r²SCAN+rVV10 narrows the host's gap by 0.26 eV (11%). It is strong in the 5d shell of Pt, so any level or spin that involves that shell is less sure.", "The host was relaxed with its symmetry kept. On a coarser k-mesh that both codes took, VASP's gap with the supercell's PAW files differs from our DFT code's in HSE06 by −0.081 eV (−3.0%), and in DD-RSH-CAM by −0.085 eV (−2.5%). The conduction-band bottom is set by our DFT code's gap, so depths below it from VASP's cells would change by as much against VASP's own.", "DD-RSH-CAM's share of exact exchange comes from the electronic permittivity in r²SCAN, and wasn't made self-consistent. Fitted to the screening in the random-phase approximation on r²SCAN's bands, its inverse range is 1.11 Å⁻¹.", "The search can still miss a lower structure. In 91 settled defects of a random sample, twelve further random starting structures at each charge that they held lowered the least energy at some Fermi level by over 0.1 eV in 11, in r²SCAN's first supercell. The median of those falls was 0.4 eV (17% of the gap), and the largest 1.9 eV. Counting unstable charges too, 27 of 424 states fell by over 0.1 eV. This record's values include no such further random structures.", "At a charge of −2, the stage with random starts replaced the search's earlier state, for a gain of under 0.5 eV. That earlier state didn't go on to any larger supercell or hybrid, where it could be the lower. ", "To scale any error here, 0.1 eV is 3.6% of this crystal's gap in HSE06. The tests and other runs of ours that the methods' notes cite mostly used earlier builds of the programs."], "on r²SCAN+rVV10": ["Aligned by the mean electrostatic potential, HSE06's valence-band top lies 0.29 eV below r²SCAN+rVV10's, and its conduction-band bottom 0.06 eV above r²SCAN+rVV10's, whose gap is 2.40 eV with the supercell's settings. Unless it is said below, a deep level stays put while those edges move, so its depth changes by that edge's shift.", "With r²SCAN+rVV10, VASP also relaxed the states that are stable or nearly so in a larger supercell, of 96 atoms whose images lie 15.8 Å apart, and corrected them likewise. That changed their energies by −0.06 eV at +2, −0.05 eV at +1, 0.00 eV at 0, +0.01 eV at −1 and −0.08 eV at −2. The results include those changes, while the structures and the relaxation that follows a capture are the first cell's. Any other charge takes the change of the nearest one that was repeated. Counting from the valence-band top, the first cell alone gave (+1/0) at 0.66 eV; (0/−1) at 1.67 eV; (−1/−2) at 2.44 eV.", "At a charge of +1, with three unpaired electrons and 51% of the atoms' spin on one Pt, it has 4 Te at 2.64 Å, where Cd had 4 Te at 2.83 Å. At a charge of 0, with two unpaired electrons and 61% of the atoms' spin on one Pt, it has 4 Te at 2.64 to 2.68 Å, where Cd had 4 Te at 2.83 Å, and lies 0.3 Å off the site. At a charge of −1, with one unpaired electron and 69% of the atoms' spin on one Pt, it has 4 Te at 2.67 Å, where Cd had 4 Te at 2.83 Å. At a charge of −2, it has 3 Te at 2.65 to 2.68 Å and 2 Mg at 2.79 to 3.12 Å, where Cd had 4 Te at 2.83 Å (of which 1 Te is now 3.93 Å away), and lies 1.4 Å off the site.", "At a charge of −1 the defect can capture a hole from the valence-band top, which frees 1.67 eV. The atoms then move, by 5.2 amu^½ Å in mass-weighted distance, and give 0.28 eV to phonons, so the emission peaks at 1.39 eV. Of that relaxation, 0.09 eV is the correction for the cell's size, mostly for the ions' polarisation beyond it. The motion and its forces are only those within the cell. By the forces that set off that motion, the phonons' mean energy is 21 meV, and so the Huang–Rhys factor is 14. That makes the band 0.18 eV wide at half its height in the cold, and 0.29 eV at 300 K. The two states' parabolas cross 1.7 eV up, which is the classical barrier to capture without light. Any error in HSE06's gap passes into these energies. Stiff modes rule the phonons' mean energy, so the Huang–Rhys factor is a lower bound. This isn't the light of a transition within Pt's own d or f shells, which wasn't calculated. In our tests of an earlier version of this method in GaN, emission peaks were 0.15 to 0.9 eV too low, or 4 to 26% of its gap.", "Where Pt has a partly filled d or f shell, its levels are less sure, since r²SCAN misplaces such a shell. The spin isn't settled, since in the first supercell, with one unpaired electron the charge of +1 lies only about 0.03 eV higher than with three; and with no unpaired electrons the charge of 0 lies only about 0.12 eV higher than with two.", "With the Fermi level at the valence-band top, the formation energy is 3.36 eV at a charge of +4. By these runs that charge is never stable, and in a larger cell the defect may not keep it.", "The size correction reaches 1.7 eV in the first supercell, so the energy at a charge of +3 is less sure. HSE06 often makes so wide a gap too narrow, by a few tenths of an eV or, in the widest, by over 2 eV, so levels may lie further from one edge or both than is given, and one just inside the true gap may be missed. The edges' error also passes into the formation energies of charged states, and of those with a shallow or localised carrier.", "The formation energies count from the elements at 0 K, and not from a real growth, since a compound that limits that is held out so that predictions can be checked on it. So they don't tell how readily the defect forms, and may be below zero."], "on HSE06": ["Our DFT code then relaxed the perfect cell and ten of the defect's structures in HSE06, on the same lattice but without dispersion forces. The perfect cell's atoms hardly moved. The valence-band top and the gap of 2.75 eV are HSE06's by our DFT code for the crystal's own cell, whose atoms were relaxed likewise, but on a k-mesh and with its symmetry kept. That hardly changed the gap.", "At each structure's end our DFT code searched for a lower electronic state, with the net spin free. The atoms were held in that search, so it can miss a state that is lower only once they have moved. For the states that count it found none more than 0.03 eV lower.", "With r²SCAN+rVV10, VASP also relaxed the states that are stable or nearly so in a larger supercell, of 96 atoms whose images lie 15.8 Å apart, and corrected them likewise. That changed their energies by −0.06 eV at +2, −0.05 eV at +1, 0.00 eV at 0, +0.01 eV at −1 and −0.08 eV at −2. HSE06 wasn't run in that cell, and its energies at those charges are given the same changes. Any other charge takes the change of the nearest one that was repeated.", "As the Fermi level rises through the gap, the defect's charge goes from +1 to 0, then −1, then −2. (+1/0) lies 0.57 eV above the valence-band top and 2.18 eV below the conduction-band bottom. (0/−1) lies 1.55 eV above the valence-band top and 1.21 eV below the conduction-band bottom. (−1/−2) lies 2.39 eV above the valence-band top and 0.36 eV below the conduction-band bottom.", "Counting from the valence-band top, the study from r²SCAN+rVV10's energies, in the same gap, has (+1/0) at 0.71 eV; (0/−1) at 1.67 eV; (−1/−2) at 2.35 eV.", "At a charge of +1, with three unpaired electrons and 38% of the atoms' spin on one Pt, it has 4 Te at 2.65 Å, where Cd had 4 Te at 2.83 Å. At a charge of 0, with two unpaired electrons and 47% of the atoms' spin on one Pt, it has 4 Te at 2.65 to 2.70 Å, where Cd had 4 Te at 2.83 Å, and lies 0.3 Å off the site. At a charge of −1, with one unpaired electron and 57% of the atoms' spin on one Pt, it has 4 Te at 2.69 Å, where Cd had 4 Te at 2.83 Å. At a charge of −2, it has 3 Te at 2.65 to 2.69 Å and 2 Mg at 2.80 to 3.14 Å, where Cd had 4 Te at 2.83 Å (of which 1 Te is now 3.99 Å away), and lies 1.4 Å off the site.", "The defect's own relaxation in HSE06 gained 0.05 eV at +4, 0.03 eV at +3, 0.02 eV at +2, 0.00 eV at +1, 0.00 eV at 0, 0.01 eV at −1 and 0.02 eV at −2.", "At a charge of −1 the defect can capture a hole from the valence-band top, which frees 1.55 eV. The atoms then move, by 5.2 amu^½ Å in mass-weighted distance, and give 0.29 eV to phonons, so the emission peaks at 1.26 eV. Of that relaxation, 0.09 eV is the correction for the cell's size, mostly for the ions' polarisation beyond it. The motion and its forces are only those within the cell. By the forces that set off that motion, the phonons' mean energy is 22 meV, and so the Huang–Rhys factor is 13. That makes the band 0.19 eV wide at half its height in the cold, and 0.30 eV at 300 K. The two states' parabolas cross 1.4 eV up, which is the classical barrier to capture without light. Any error in HSE06's gap passes into these energies. Stiff modes rule the phonons' mean energy, so the Huang–Rhys factor is a lower bound. This isn't the light of a transition within Pt's own d or f shells, which wasn't calculated. This hybrid's light, as it's calculated here, wasn't checked against measurement.", "Where Pt has a partly filled d or f shell, its levels are less sure, since its starting structures and spins come from semilocal functionals, and a hybrid too can misplace such a shell.", "HSE06 often makes so wide a gap too narrow, by a few tenths of an eV or, in the widest, by over 2 eV, so levels may lie further from one edge or both than is given, and one just inside the true gap may be missed.", "The search can miss holes that are trapped on separate anions, and the hybrid was given a further start for them only where its notes say so, on one choice of atoms. So a state with several holes may lie lower than any here, by some tenths of an eV or more, which would move or add levels on the valence band's side."], "on DD-RSH-CAM": ["Our DFT code then relaxed the perfect cell and ten of the defect's structures in DD-RSH-CAM, on the same lattice but without dispersion forces. The perfect cell's atoms moved by up to 0.01 Å, which gained 0.00 eV, and the defect's structures were given the same moves beforehand. The valence-band top and the gap of 3.36 eV are DD-RSH-CAM's by our DFT code for the crystal's own cell, whose atoms were relaxed likewise, but on a k-mesh and with its symmetry kept. That narrowed the gap by 0.01 eV. DD-RSH-CAM's share of exact exchange falls from 100% at short range to 18% at long range, which is the inverse of the crystal's electronic permittivity, and is half way between at 0.4 Å.", "At each structure's end our DFT code searched for a lower electronic state, with the net spin free. The atoms were held in that search, so it can miss a state that is lower only once they have moved. For the states that count it found none more than 0.03 eV lower.", "With r²SCAN+rVV10, VASP also relaxed the states that are stable or nearly so in a larger supercell, of 96 atoms whose images lie 15.8 Å apart, and corrected them likewise. That changed their energies by −0.06 eV at +2, −0.05 eV at +1, 0.00 eV at 0, +0.01 eV at −1 and −0.08 eV at −2. DD-RSH-CAM wasn't run in that cell, and its energies at those charges are given the same changes. Any other charge takes the change of the nearest one that was repeated.", "As the Fermi level rises through the gap, the defect's charge goes from +1 to 0, then −1, then −2. (+1/0) lies 0.75 eV above the valence-band top and 2.61 eV below the conduction-band bottom. (0/−1) lies 1.81 eV above the valence-band top and 1.54 eV below the conduction-band bottom. (−1/−2) lies 2.85 eV above the valence-band top and 0.51 eV below the conduction-band bottom.", "Counting from the valence-band top, the study from r²SCAN+rVV10's energies, in HSE06's gap of 2.8 eV, has (+1/0) at 0.71 eV; (0/−1) at 1.67 eV; (−1/−2) at 2.35 eV. That puts (+1/0) 2.04 eV, (0/−1) 1.08 eV and (−1/−2) 0.40 eV below HSE06's conduction-band bottom.", "At a charge of +1, with three unpaired electrons and 40% of the atoms' spin on one Pt, it has 4 Te at 2.65 Å, where Cd had 4 Te at 2.84 Å. At a charge of 0, with two unpaired electrons and 52% of the atoms' spin on one Pt, it has 4 Te at 2.67 to 2.71 Å, where Cd had 4 Te at 2.84 Å, and lies 0.3 Å off the site. At a charge of −1, with one unpaired electron and 66% of the atoms' spin on one Pt, it has 4 Te at 2.71 Å, where Cd had 4 Te at 2.84 Å. At a charge of −2, it has 3 Te at 2.64 to 2.69 Å and 2 Mg at 2.79 to 3.15 Å, where Cd had 4 Te at 2.84 Å (of which 1 Te is now 4.01 Å away), and lies 1.4 Å off the site.", "The defect's own relaxation in DD-RSH-CAM gained 0.09 eV at +4, 0.06 eV at +3, 0.04 eV at +2, 0.00 eV at +1, 0.00 eV at 0, 0.02 eV at −1 and 0.03 eV at −2.", "At a charge of −1 the defect can capture a hole from the valence-band top, which frees 1.81 eV. The atoms then move, by 5.2 amu^½ Å in mass-weighted distance, and give 0.31 eV to phonons, so the emission peaks at 1.51 eV. Of that relaxation, 0.09 eV is the correction for the cell's size, mostly for the ions' polarisation beyond it. The motion and its forces are only those within the cell. By the forces that set off that motion, the phonons' mean energy is 23 meV, and so the Huang–Rhys factor is 13. That makes the band 0.20 eV wide at half its height in the cold, and 0.31 eV at 300 K. The two states' parabolas cross 1.9 eV up, which is the classical barrier to capture without light. Any error in DD-RSH-CAM's gap passes into these energies. Stiff modes rule the phonons' mean energy, so the Huang–Rhys factor is a lower bound. This isn't the light of a transition within Pt's own d or f shells, which wasn't calculated. This hybrid's light, as it's calculated here, wasn't checked against measurement.", "Where Pt has a partly filled d or f shell, its levels are less sure, since its starting structures and spins come from semilocal functionals, and a hybrid too can misplace such a shell.", "The search can miss holes that are trapped on separate anions, and the hybrid was given a further start for them only where its notes say so, on one choice of atoms. So a state with several holes may lie lower than any here, by some tenths of an eV or more, which would move or add levels on the valence band's side."]}, "run_times": ["HSE06 single point, with a search for lower states, in our DFT code, 2 runs (48 atoms): 219 to 718 s each on 8 vCPUs (AMD EPYC, Intel Xeon).", "HSE06 relaxation, with a search for lower states, in our DFT code, 11 runs (48 atoms): 130 to 1,205 s each on 8 vCPUs (AMD EPYC, Intel Xeon).", "HSE06 band edges of the host in our DFT code, 2 runs (8 atoms): 9 to 11 s each on 16 vCPUs (AMD EPYC).", "HSE06 relaxation of the host's own cell in our DFT code (8 atoms): 12 s on 8 vCPUs (Intel Xeon).", "DD-RSH-CAM single point, with a search for lower states, in our DFT code, 2 runs (48 atoms): 329 to 1,540 s each on 8 vCPUs (AMD EPYC, Intel Xeon).", "DD-RSH-CAM relaxation, with a search for lower states, in our DFT code, 11 runs (48 atoms): 253 to 2,538 s each on 8 vCPUs (AMD EPYC, Intel Xeon).", "DD-RSH-CAM band edges of the host in our DFT code, 2 runs (8 atoms): 10 to 13 s each on 16 vCPUs (AMD EPYC).", "DD-RSH-CAM relaxation of the host's own cell in our DFT code (8 atoms): 51 s on 8 vCPUs (Intel Xeon).", "HSE06 single point of a reference in our DFT code, 2 runs (1 to 2 atoms): 9 to 24 s each on 8 vCPUs (AMD EPYC).", "r²SCAN+rVV10 single point, with a search for lower states, in our DFT code, 5 runs (48 atoms): 95 to 474 s each on 8 vCPUs (AMD EPYC, Intel Xeon).", "r²SCAN+rVV10 single point of a reference in our DFT code, 2 runs (1 to 2 atoms): 4 to 5 s each on 8 vCPUs (AMD EPYC).", "G₀W₀ of the host in our DFT code (8 atoms): 13 s on 16 vCPUs (Intel Xeon).", "G₀W₀ of a doped supercell in our DFT code (48 atoms): 240 s on 16 vCPUs (AMD EPYC)."]}